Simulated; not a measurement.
{"formula": "Ba2BiInSe5", "space_group": "Cmc2_1", "property": "point defect", "of": {"defect": "Sn on In's site"}, "method": {"name": "HSE06 supercell at one k-point, with the atoms held where r²SCAN+rVV10 left them after a search in PBEsol, and corrected for its size", "program": "VASP 6.6.1, with our DFT code for the band gap and the permittivities, and pydefect 0.10.1 for the correction", "known_error": "Twenty donors' levels were 0.13 eV from measured ones on average, but the eight deeper than 0.1 eV were 0.3 off and the worst 1.2."}, "notes": ["Charges from +1 to −1 were calculated, in a supercell of 54 atoms whose images lie 11.5 Å apart. There, at one mean-value k-point, away from Γ, VASP relaxed eleven defect structures with PBEsol, and then, with r²SCAN+rVV10, the best at each charge that the defect held. A relaxation stops, often at its first step in the second functional, once it is predicted to gain under 4 meV more in the first or 8 meV in the second, and that gain is counted. One that runs out of steps may have up to 50 meV left. The size correction (after Kumagai and Oba) uses a static permittivity of 16 to 37 by axis.", "Only the nearest neighbours are listed, so longer bonds may be left out."], "caution": "Some of these results are doubtful; see the notes after them.", "structure": {"cell": {"a": 4.325, "b": 19.093, "c": 13.23}, "sites": [["Ba", "4a", 0, 0.1134, 0], ["Ba", "4a", 0, 0.129, 0.3735], ["Bi", "4a", 0, 0.2163, 0.6632], ["In", "4a", 0, 0.442, 0.2438], ["Se", "4a", 0, 0.045, 0.6322], ["Se", "4a", 0, 0.2847, 0.0177], ["Se", "4a", 0, 0.3125, 0.32], ["Se", "4a", 0, 0.3585, 0.6843], ["Se", "4a", 0, 0.4957, 0.914]], "relaxed_in": "r²SCAN+rVV10", "starting_structure": "a measured one from the Crystallography Open Database"}, "values": {"host_band_gap_eV": 1.78, "stable_charges": [1, 0, -1], "transition_levels": [{"charges": "+1/0", "above_valence_band_eV": 1.43, "below_conduction_band_eV": 0.35}, {"charges": "0/-1", "above_valence_band_eV": 1.46, "below_conduction_band_eV": 0.32}]}, "ground_state": {"method": "r²SCAN+rVV10", "program": "our DFT code", "energy_above_hull_meV_per_atom": 0, "magnetic_order": "none"}, "notes_on_the_results": {"notes": ["VASP then ran HSE06 on four of the defect's structures and on the perfect cell, with the atoms held. Those are the states that were stable in r²SCAN or might become so, and the hybrid hasn't tested any other charge. The valence-band top is the perfect cell's highest level, moved by r²SCAN's step from its k-point to the true top, and the gap of 1.8 eV is HSE06's by our DFT code. These values leave out spin–orbit coupling, which narrows the ground state's gap by 0.10 eV.", "As the Fermi level rises through the gap, the defect's charge goes from +1 to 0, then −1. (+1/0) lies 1.43 eV above the valence-band top and 0.35 eV below the conduction-band bottom. (0/−1) lies 1.46 eV above the valence-band top and 0.32 eV below the conduction-band bottom.", "Counting from the valence-band top, the study from r²SCAN+rVV10's energies, in the same gap, has (+1/0) at 1.22 eV; (0/−1) unsettled at 1.49 eV. That study's energy at a charge of 0 isn't plain r²SCAN's, whose self-interaction tends to spread a carrier. The trapped electron's energy is taken from its orbital, as calculated in the same structure without that carrier. Not all of that study's levels are settled.", "At a charge of +1, it has 4 Se at 2.51 to 2.59 Å, where In had 4 Se at 2.55 to 2.67 Å. At a charge of 0, with one unpaired electron and 62% of the atoms' spin on one Sn and two Se, it has 4 Se at 2.59 to 2.72 Å, where In had 4 Se at 2.55 to 2.67 Å. At a charge of −1, it has 4 Se at 2.72 to 2.91 Å, where In had 4 Se at 2.55 to 2.67 Å, and lies 0.4 Å off the site.", "With self-interaction taken out, the study in r²SCAN traps an electron 0.56 eV from the conduction-band bottom, at a charge of 0. Methods can differ by half an eV or more on such a carrier, even on one structure.", "At a charge of −1 the extra electrons spread widely from each of the search's usual starting structures that settled in PBEsol, whose conduction band lies too low. So four distorted starting structures were relaxed again at a k-point where that band lies 0.77 eV higher. The lowest structure that kept those electrons localised was relaxed in r²SCAN+rVV10 at the usual k-point, and kept them there too.", "The charge 0 is stable by only 0.02 eV, which is within this method's error, so it may not be stable at all.", "The remaining notes are on the crystal's structure and ground state.", "Spin–orbit coupling narrows the gap in r²SCAN+rVV10 little, if at all. In our tests on such compounds of Pb, Bi or Po, that gap was typically 20 to 30% narrower than HSE06's, which may itself be too wide."]}, "run_times": {"this_property": ["Our DFT code, r²SCAN single point, 2 runs (18 atoms): 53 s (20 k-points) and 2.5 min (80 k-points) on 4 vCPUs (Intel Xeon).", "Our DFT code, r²SCAN single point with band energies (18 atoms, 20 k-points, bands at 48 k-points): 37 s on 16 vCPUs (AMD EPYC).", "Our DFT code, r²SCAN single point with band energies, 3 runs (18 atoms): from 70 s (20 k-points, bands at 6 k-points) to 82 s (60 k-points, bands at 4 k-points) on 4 vCPUs (Intel Xeon), summing to 3.9 min.", "Our DFT code, HSE06 single point with band energies (18 atoms, 24 k-points, bands at 1 k-point): 3.5 min on 32 vCPUs (AMD EPYC).", "Our DFT code, r²SCAN DFPT Γ-point phonons, permittivity and Born charges with their ground state (18 atoms, 40 k-points, further k-points of its own for the field's response): 18 min on 4 vCPUs (Intel Xeon 6975P-C).", "pydefect, finite-size charge corrections, 16 runs: 2 to 4 s each on 4 vCPUs, summing to 43 s.", "Its runs, timed or not, include those on the perfect crystal, and the semilocal search for the defect's structures."]}}